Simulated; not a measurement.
{"step": "CH2CHC* → CH2CC* + H*", "face": "Ir(211)", "about": "Part of a network of reactions for the thermal atomic layer deposition of Ir on itself. The slab was cut from the crystal at rev-vdW-DF2's lattice (a = 3.859 Å), and is 8.5 Å thick, with its lowest 50% of atoms held. It has (111) terraces three atoms wide, between (100) steps. In rev-vdW-DF2's tests of this slab with Cl, CO and an adatom, a finer k-mesh than the energies' moved an energy of adsorption by up to 0.008 eV (0.4%), a wider cell (where the site was the same) by 0.009 eV (0.5%), and more held layers by 0.02 eV (1.2%), where the percentages are of those energies' mean size.", "method": "Plane-wave PAW DFT in our DFT code. rev-vdW-DF2 made the structures and vibrations, from starts that learned potentials proposed, and r²SCAN+rVV10, optB88-vdW and RPBE are single points on those structures. optB88-vdW is close kin to rev-vdW-DF2, so their agreement shows little, and RPBE has no dispersion, so it binds large fragments too weakly. A star marks what is adsorbed. Each fragment is alone in its cell on a clean face, where a film that grows is crowded and rough. Energies are electronic, with no zero-point energy unless they say so. The slab is Ir72, with its lowest 36 atoms held, in a cell of 1.09 nm² by 25 Å, with a dipole correction. Its k-mesh is 2×2 shifted for structures and 3×3 shifted for energies, which are extrapolated from a Gaussian smearing of 0.2 eV. Each energy had a search for lower electronic states. rev-vdW-DF2's also tested for a magnet, and the other methods have spin only where it found one. Wavenumbers are with the slab held still, so by the reduced mass the stretch of a bond to one of its atoms is too low, by up to about half where that atom is much the lighter. Reactants and products are each at their lowest found, and apart, from runs that aren't among those timed here. Atoms count as bonded within 1.22 times the sum of their covalent radii plus 0.1 Å, and hollows of different stacking aren't told apart.", "search": "The learned potential PET-MAD began 18 scans and 40 guesses with the bonds half made, and refined the lowest, which it also tried at 24 other places. Another learned potential climbed from 32 copies of the lowest tops. DFT tried 1 of the lowest paths, and a lower one may exist. Moves between sites and conformers are taken to be faster than the step. One calculator jumped between all these structures, which is the likely cause of any warning on its trajectory's energy.", "known_errors": ["Against 15 barriers of small molecules on Ru, Rh, Ir and NiAl, derived from measurements (three are those of functionals that match molecular beams, one of them RPBE), the mean absolute error was 0.41 eV (46% of the mean size) in rev-vdW-DF2, 0.50 (55%) in r²SCAN+rVV10, 0.35 (39%) in optB88-vdW and 0.16 (18%) in RPBE. On average rev-vdW-DF2 put the 7 from the gas 0.56 eV (77%) too low, the 5 splittings on the surface 0.29 eV (31%) too low and the 3 recombinations 0.28 eV (22%) too high. In rev-vdW-DF2, 29 differences between them of over 0.2 eV (0.87 on average) were 58% off, and 86% had the right sign. So rev-vdW-DF2 missed our pass mark (0.2 eV and 25%, with differences under 50% off and 85% right in sign). RPBE met it. Trends between faces are barely tested. No measured case had a halogen, a precursor or a large ligand, or was on Mo or a silicide.", "A random 162 steps were searched again on PET-MAD alone, about three times as hard and from another seed. In rev-vdW-DF2 its top was over 0.1 eV lower (about 14% of a typical barrier) in 24, and that much higher in 11. Only 10 of the lower ones were converged saddles that lead to the products, and those were at most 0.5 eV lower.", "As a test of the program alone, VASP made r²SCAN+rVV10 single points on the same structures for 1099 steps of smaller fragments without spin. Its barriers differed from our DFT code's by a mean 0.004 eV (0.6% of their mean size), and by at most 0.03."], "outcome": "The top is a saddle that was converged on DFT's forces, with a negative curvature along its mode. DFT relaxations from its two sides gave the structures before and after it. Those could stop at 0.05 eV/Å, so either may be a shelf and no true minimum.", "top_above_the_reactants_eV": {"rev-vdW-DF2": 0.42, "r²SCAN+rVV10": 0.38, "optB88-vdW": 0.49, "RPBE": 0.43, "range": "0.11 eV, 26% of their mean size (0.11 eV without RPBE)"}, "reaction_energy_eV": {"rev-vdW-DF2": -0.38, "r²SCAN+rVV10": -0.5, "optB88-vdW": -0.31, "RPBE": -0.38, "range": "0.19 eV, 48% of their mean size (0.19 eV without RPBE)", "signs": "agree"}, "rates": {"about": "By transition-state theory, at kT/h over the highest in free energy of the top and the two sides, with no tunnelling, diffusion or count of equivalent paths. Where two fragments meet, a constant is per site, and is to be multiplied by both coverages. The adsorbate's atoms vibrate harmonically on a rigid slab, with imaginary modes and those under 50 cm⁻¹ raised to that, which understates the entropy of what is loosely bound.", "°C": [200, 300, 400], "forward": {"rev-vdW-DF2_zero_point_change_to_the_top_eV": -0.13, "rev-vdW-DF2_prefactor_over_the_top_at_300_°C_per_s": "8.0e+12", "log10_rate_constant_per_s": {"rev-vdW-DF2": [9.7, 10.3, 10.8], "r²SCAN+rVV10": [10.2, 10.8, 11.1], "optB88-vdW": [9.0, 9.8, 10.3], "RPBE": [9.7, 10.3, 10.7], "range": [1.2, 1.0, 0.8], "range_without_RPBE": [1.2, 1.0, 0.8]}}, "backward": {"rev-vdW-DF2_zero_point_change_to_the_top_eV": -0.01, "rev-vdW-DF2_prefactor_over_the_top_at_300_°C_per_s": "7.8e+12", "log10_rate_constant_per_s": {"rev-vdW-DF2": [4.5, 6.0, 7.0], "r²SCAN+rVV10": [3.7, 5.3, 6.5], "optB88-vdW": [4.5, 6.0, 7.0], "RPBE": [4.4, 5.9, 7.0], "range": [0.8, 0.7, 0.5], "range_without_RPBE": [0.8, 0.7, 0.5]}}}, "in_rev-vdW-DF2": {"apart": {"CH2CHC*": "C to 3 Ir; C to 1 Ir (×2)", "CH2CC*": "C to 3 Ir; C to 2 Ir; C to 1 Ir", "H*": "H to 2 Ir"}, "along_the_path": {"before": {"eV_against_the_top_on_the_structures_mesh": -0.43, "parting_C2–H3_Å": 1.1, "bonded": "C to 3 Ir; C to 1 Ir (×2)"}, "top": {"eV_against_the_top_on_the_structures_mesh": 0.0, "parting_C2–H3_Å": 1.5, "bonded": "C to 3 Ir; C to 2 Ir; H to 1 Ir; C to 1 Ir"}, "after": {"eV_against_the_top_on_the_structures_mesh": -0.75, "parting_C2–H3_Å": 2.91, "bonded": "C to 3 Ir; C to 2 Ir; H to 2 Ir; C to 1 Ir"}}, "at_the_top": {"bonds_to_the_slab_Å": {"C1–Ir(s)": [2.03, 2.04, 2.05], "C2–Ir(s)": [2.16, 2.2], "H3–Ir(s)": [1.68], "C4–Ir(s)": [2.15]}, "own_bonds_Å": {"C1–C2": 1.46, "C2–C4": 1.44, "C4–H5": 1.09, "C4–H6": 1.09}, "bader_charge_e": -0.47, "bader_charges_e": {"C1": -0.35, "C2": -0.18, "H3": 0.01, "C4": -0.09, "H5": 0.07, "H6": 0.07}, "work_function_eV": {"clean": 5.53, "with_it": 5.14}, "d_band_centre_of_the_bonded_atoms_when_clean_eV": -2.1, "largest_move_of_a_slab_atom_Å": 0.17, "wavenumbers_cm-1": "853i 210 290 407 419 445 528 596 628 726 923 959 1052 1261 1408 1824 3014 3104", "structure_Å": "C1 0.00 0.00 0.08; C2 -0.74 -0.87 0.99; H3 0.04 -2.05 1.50; C4 -1.76 -0.48 1.92; H5 -2.02 -1.17 2.73; H6 -1.86 0.58 2.15; Ir(s) -1.28 0.72 -1.35; Ir(s) 0.93 -1.08 -1.36; Ir(s) 1.21 1.52 -0.55; Ir(s) -2.75 -1.07 0.10; Ir(s) -0.49 -2.84 0.12"}}, "run_times": ["a search for a fragment's poses with the learned potential PET-MAD (78 atoms): 320 s on 16 vCPUs (AMD EPYC).", "a search for a step's saddles with the learned potential PET-MAD (78 atoms): 857 s on 16 vCPUs (AMD EPYC).", "rev-vdW-DF2 search for a saddle and its ends in our DFT code, with the learned potential PET-MAD choosing the steps (78 atoms): 2,061 s on 16 vCPUs (Intel Xeon).", "rev-vdW-DF2 relaxation of a slab in our DFT code (72 atoms): 37 s on 16 vCPUs (AMD EPYC).", "rev-vdW-DF2 single point on a slab in our DFT code, with a search for lower electronic states, 3 runs (72 to 78 atoms): 23 to 351 s each on 16 vCPUs (AMD EPYC).", "r²SCAN+rVV10 single point on a slab in our DFT code, with a search for lower electronic states, 2 runs (72 to 78 atoms): 120 to 170 s each on 16 vCPUs (AMD EPYC).", "optB88-vdW single point on a slab in our DFT code, with a search for lower electronic states, 2 runs (72 to 78 atoms): 48 to 108 s each on 16 vCPUs (AMD EPYC, Intel Xeon).", "RPBE single point on a slab in our DFT code, with a search for lower electronic states, 2 runs (72 to 78 atoms): 37 to 62 s each on 16 vCPUs (AMD EPYC).", "searches for saddles and their ends with a learned potential, and not DFT (78 atoms): 16 s on one shared H100.", "rev-vdW-DF2 force constants of an adsorbate by finite differences in our DFT code (78 atoms): 560 s on 16 vCPUs (AMD EPYC)."]}